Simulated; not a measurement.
{"formula": "Y2AgAu4Al3", "space_group": "P-4m2", "property": "orbital make-up of the electronic states", "method": {"name": "r²SCAN, with Löwdin's projections of the states", "program": "our DFT code", "known_error": "In our tests on 61 crystals, our DFT code and VASP agreed within 0.05 eV on a centre and 1 point on a share nine times in ten, but another choice of orbitals often changes a share by 10 to 60% of itself, and typically moves a centre by 0.1 eV, or by 0.3 for an early metal's d and 0.7 for a metal's p."}, "notes": ["Our DFT code projects the states on free atoms' orbitals, made orthogonal by Löwdin's method, and our own script averages over energy, so counts and shares are approximate.", "A shell's centre is the mean energy of the middle 80% of its filled states, over all its element's atoms, and its marks are the means around their 10% and 90% points. Its count includes its share of the bonds, so a formally empty shell has one too.", "Energies are from the Fermi level, and states are counted down to −12 eV, or −17 for Y 4d and Al 3p. A shell may have gaps between its marks, so its centre is a mean and needn't be a level. Weight in a distant band can pull a mark far out, and the centre too.", "Densities of states are of both spins, and are converged to about 5%, except beside narrow peaks and in dips. Those at the Fermi level are averaged over about 0.1 eV, so beside a steep edge they take in its tail.", "The rest of the states lies in shells that aren't named, such as most elements' outer s, or in no orbital, as between the atoms. Most metals' empty p shells aren't projected on, so their neighbours' counts and shares take in part of that weight.", "The d shell of Y is wide enough to take in part of the neighbours' states, so its weight in the filled states and at the Fermi level can be too high.", "These states are calculated without spin–orbit coupling, which would split Au 5d."], "structure": {"cell": {"a": 4.278, "c": 10.9}, "sites": [["Y", "2g", 0, 0.5, 0.2524], ["Ag", "1a", 0, 0, 0], ["Au", "1c", 0.5, 0.5, 0.5], ["Au", "1d", 0, 0, 0.5], ["Au", "2g", 0, 0.5, 0.8501], ["Al", "1b", 0.5, 0.5, 0], ["Al", "2g", 0, 0.5, 0.6269]], "relaxed_in": "r²SCAN", "starting_structure": "a calculated one from the Alexandria database"}, "values": {"filled_shells": {"Y 4d": {"electrons_per_atom": 2.0, "centre_eV": -2.37, "lower_mark_eV": -6.5, "upper_mark_eV": -0.2}, "Ag 4d": {"electrons_per_atom": 9.8, "centre_eV": -4.93, "lower_mark_eV": -6.3, "upper_mark_eV": -3.5}, "Au 5d": {"electrons_per_atom": 9.6, "centre_eV": -5.43, "lower_mark_eV": -6.6, "upper_mark_eV": -3.8}, "Al 3p": {"electrons_per_atom": 2.5, "centre_eV": -3.29, "lower_mark_eV": -6.8, "upper_mark_eV": -0.4}}, "states_at_the_fermi_level_per_eV_per_atom": 0.57, "mean_states_per_eV_per_atom_in_ranges_from_the_fermi_level": {"−1.5 to 0 eV": 0.46, "−0.3 to 0 eV": 0.52, "0 to 0.3 eV": 0.56, "0 to 1.5 eV": 0.42}, "shares_at_the_fermi_level_percent": {"Y 4d": 39, "Al 3p": 34, "Au 5d": 8, "Ag 4d": 1, "the rest": 18}, "states_at_the_fermi_level_per_eV_per_atom_of_its_element": {"Y 4d": 1.11, "Ag 4d": 0.081, "Au 5d": 0.11, "Al 3p": 0.63}}, "ground_state": {"method": "r²SCAN", "program": "our DFT code", "energy_above_hull_meV_per_atom": 87, "magnetic_order": "none"}, "notes_on_the_results": {"notes": ["Within 1.5 eV of the Fermi level the density of states, per eV and atom and averaged over about 0.1 eV, is highest (0.58) at +0.10 eV. It stays above half of that from −1.93 to +1.43 eV, which reaches beyond those 1.5 eV. Within 1.5 eV of the Fermi level it is lowest (0.27) at the upper end of that range."]}, "run_times": {"this_property": ["Our DFT code, r²SCAN single point with density of states (10 atoms, 256 k-points, 1,350-point k-mesh for the density of states): 22 s on 16 vCPUs (AMD EPYC)."]}}